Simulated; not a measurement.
{"formula": "CsPbBr3", "space_group": "Pnma", "property": "the electronic and static permittivities, Born charges and optical vibrations at Γ", "method": {"name": "the dielectric response, starting from the crystal as relaxed in revPBE", "program": "our DFT code", "run_in": "revPBE", "as_run": ["Our DFT code calculated the response to a field and the vibrations at Γ by perturbation theory in revPBE, for the relaxed crystal."], "by_quantity": ["birefringence: revPBE, of the electrons alone, at long wavelengths; in size", "refractive index: revPBE, of the electrons alone, at long wavelengths"], "in_general": "Perturbation theory gives the electronic permittivity and, except in most magnets, the Born charges. Where it can't take the ground state's functional, another stands in. Harmonic vibrations give the ions' part. Against measurements, r²SCAN's electronic permittivity was typically 5% off (HSE06's 2%), at worst 31% high or 66% low, and the top frequency 3%. Across 120 crystals, r²SCAN's static permittivity was typically 4% off below 20, and 21% above. Our DFT code gives the electrons' response and force constants. A repeat uses VASP. Our own scripts take slopes where runs give only forces or Berry phases, impose symmetry and sum rules, find the modes, and apply Gonze and Lee's formulas."}, "notes": ["Our DFT code calculated the response to a field and the vibrations at Γ by perturbation theory in revPBE, for the relaxed crystal."], "caution": "Some of these results are doubtful; see the notes after them.", "structure": {"cell": {"a": 8.638, "b": 12.127, "c": 8.497}, "sites": [["Cs", "4c", 0.0453, 0.25, 0.4892], ["Pb", "4a", 0, 0, 0], ["Br", "4c", 0.486, 0.25, 0.5662], ["Br", "8d", 0.213, 0.5346, 0.7119]], "relaxed_in": "revPBE", "starting_structure": "a measured one from the Crystallography Open Database"}, "values": {"electronic_permittivity": 4.0, "static_permittivity": null, "refractive_index": 2.001, "birefringence": 0.011, "lowest_optical_vibration_at_Γ_in_cm⁻¹": 17, "highest_vibration_at_Γ_without_the_longitudinal_shift_in_cm⁻¹": 136, "highest_vibration_at_Γ_with_the_longitudinal_shift_in_cm⁻¹": 136}, "notes_on_the_results": {"notes": ["Electronic permittivity ε∞, with the ions held: 4.01 along a, 4.02 along b and 3.98 along c, with a mean of 4.00. Well below the gap and above the vibrations, the mean gives a refractive index of 2.001, and the birefringence is 0.011.", "Born charges in e, as means over directions: Cs +1.30, Pb +3.99, Br1 −1.77 (principal values −3.74, −0.83 and −0.73), Br2 −1.76 (principal values −3.71, −0.79 and −0.78).", "The static permittivity is too unsure to count as a result. A polar vibration, at 17 cm⁻¹, is too near zero to tell whether the crystal would distort, since for such a vibration a real frequency under 20 cm⁻¹ can't be told from an imaginary one. As calculated, the static permittivity would be 187 along a, 118 along b and 175 along c, with a mean of 160. The polar vibrations' mean frequency, weighted by what each adds and taken over inverse squares, is only roughly 18 cm⁻¹.", "Optical vibrations at Γ, without the longitudinal shift, run from 17 to 136 cm⁻¹, and number 57. The lowest one's kinetic energy is 59% Pb, 23% Br and 18% Cs, and the highest one's 100% Br. With the field that a long polar wave brings, the polar vibrations reach 128 cm⁻¹ at most, so the highest frequency is still the 136 of one that isn't polar."], "on_the_method": {"caveats": ["The static permittivity is too unsure to count as a result. A polar vibration, at 17 cm⁻¹, is too near zero to tell whether the crystal would distort, since for such a vibration a real frequency under 20 cm⁻¹ can't be told from an imaginary one."]}}, "run_times": {"this_calculation": ["Our DFT code, revPBE DFPT Γ-point phonons, permittivity and Born charges with their ground state (20 atoms, 24 k-points, 384-point k-mesh for the field's response in a reduced basis): 8.0 min on 16 vCPUs (Intel Xeon)."]}}